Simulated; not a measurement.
{"formula": "TiNb2O7", "space_group": "Cm", "property": "vacancy", "of": {"defect": "Ti vacancy", "charge": 0}, "method": {"name": "r²SCAN supercell, relaxed in a fixed cell", "program": "dft", "known_error": "In 25 pure metals the vacancy's energy was 0.3 eV from the measured one on average and up to 1.1 eV off, and five vacancies other than O's in compounds with a gap were 0.2 to 1.1 eV too low; no alloy or metallic compound was checked, and of magnetic compounds only two oxides, whose O vacancies were 0.3 and 0.9 eV too high."}, "notes": ["Only the neutral defect was calculated, though in a crystal with a gap a charged one may cost less.", "An element's sites are numbered in the order in which the structure lists them.", "The remaining notes are on the crystal's structure and ground state.", "The gap in r²SCAN is typically 20 to 30% too narrow, by our tests."], "caution": "Some of these results are doubtful; see the notes after them.", "values": {"formation_energy_with_its_atom_put_in_its_element_eV": null, "element_as": null, "change_of_net_moment_muB": null}, "structure": {"cell": {"a": 20.539, "b": 3.77, "c": 12.015, "beta": 120.13}, "sites": [["Ti", "2a", 0, 0, 0], ["Ti", "2a", 0.0789, 0, 0.6451], ["Ti", "2a", 0.2908, 0, 0.3643], ["Nb", "2a", 0.11, 0, 0.3649], ["Nb", "2a", 0.1818, 0, 0.0055], ["Nb", "2a", 0.7069, 0, 0.6413], ["Nb", "2a", 0.8213, 0, 0.0083], ["Nb", "2a", 0.892, 0, 0.6343], ["Nb", "2a", 0.9248, 0, 0.3746], ["O", "2a", 0.0259, 0, 0.4222], ["O", "2a", 0.048, 0, 0.1972], ["O", "2a", 0.0995, 0, 0.0188], ["O", "2a", 0.1261, 0, 0.815], ["O", "2a", 0.1736, 0, 0.6023], ["O", "2a", 0.2067, 0, 0.3805], ["O", "2a", 0.2504, 0, 0.1974], ["O", "2a", 0.2936, 0, 1.003], ["O", "2a", 0.3708, 0, 0.5817], ["O", "2a", 0.4037, 0, 0.3845], ["O", "2a", 0.4991, 0, -0.0004], ["O", "2a", 0.598, 0, 0.6291], ["O", "2a", 0.6261, 0, 0.4234], ["O", "2a", 0.7103, 0, 0.0074], ["O", "2a", 0.7526, 0, 0.8136], ["O", "2a", 0.7898, 0, 0.6196], ["O", "2a", 0.8264, 0, 0.4044], ["O", "2a", 0.8776, 0, 0.1976], ["O", "2a", 0.9014, 0, 0.9899], ["O", "2a", 0.9494, 0, 0.8037], ["O", "2a", 0.9754, 0, 0.5872]], "relaxed_in": "r²SCAN", "starting_structure": "a calculated one from the Materials Project"}, "ground_state": {"method": "r²SCAN", "program": "dft", "energy_above_hull_meV_per_atom": 24, "magnetic_order": "none"}, "notes_on_the_results": {"notes": ["Those differ slightly, which adds to the error of any difference between the runs, and can by itself fail a check.", "Its energy isn't settled. The crystal itself has a lower form, into which the defect lets it relax. With the atom put back, the supercell of 90 atoms relaxes to 3 meV per atom under the crystal, or 0.29 eV in all. There Ti has moved furthest, by 0.20 Å, and to within 0.1 Å the space group is P1. In a supercell of 90 atoms that repeats every 11.3 Å, the calculation gave 11.75 eV for the vacancy on Ti3, against ω-Ti (space group P6/mmm, lower in r²SCAN than its usual form). The vacancy is set against the supercell relaxed without it, which lies 0.29 eV under the undistorted crystal. The cell's net moment changed by 2.00 μB. A lone vacancy's energy in this crystal may be very different, so nothing here counts as a value. A learned potential (PET-OMat) gave DFT its first guess. Ten further starting structures for DFT, on one of the sites, had a new bond or two between the vacancy's anions, or one anion moved into the empty site. One of the second kind gave the lowest form. Its lead over the other forms may include the crystal's own gain. Such a starting structure might lower another site too.", "The remaining notes are on the crystal's structure and ground state.", "Another structure of this formula, one from the Materials Project in space group P1, lies 19 meV per atom below the crystal."]}, "run_times": {"this_property": ["The learned potential PET-OMat, relaxations of a supercell with a vacancy (89 atoms, 3 defect positions): 2.6 min on 16 vCPUs (AMD EPYC).", "r²SCAN relaxation in a fixed cell, 22 runs (6 k-points): from 44 s (90 atoms, 7 steps) to 4.6 min (89 atoms, spin-polarised, 12 steps) on 16 vCPUs, summing to 51 min.", "r²SCAN single point, 25 runs: from 17 s (30 atoms, 48 k-points) to 2.5 min (89 atoms, 16 k-points, spin-polarised) on 16 vCPUs (Intel Xeon), summing to 30 min.", "r²SCAN single point (30 atoms, 18 k-points): 27 s on 4 vCPUs (Intel Xeon).", "r²SCAN single point, 7 runs (89 atoms, 6 k-points, spin-polarised): 75 s to 8.3 min each on 16 vCPUs, summing to 27 min.", "Together these used 30 vCPU-hours.", "Its runs, timed or not, include those on the perfect crystal, but not any shared ones behind its element's energy."]}}